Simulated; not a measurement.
{"formula": "AgPtAsO6", "space_group": "P-31c", "property": "band gap", "method": {"name": "HSE06, without phonons or spin–orbit coupling", "program": "dft", "known_error": "We have no test on such magnets, and in our tests on 44 magnetic insulators of 3d metals HSE06 missed the measured gap by 0.7 eV on average."}, "notes": ["HSE06 with spin–orbit coupling isn't set up here for magnets.", "Spin–orbit coupling, which is left out, may change this gap.", "The remaining notes are on the crystal's structure and ground state.", "Without a U, r²SCAN can turn an insulating oxide or halide with moments into a metal.", "r²SCAN can give a metal moments that are too large, or that the real one lacks, and can choose the wrong order."], "structure": {"cell": {"a": 5.041, "c": 9.232}, "sites": [["Ag", "2b", 0, 0, 0], ["Pt", "2c", "1/3", "2/3", 0.25], ["As", "2d", "2/3", "1/3", 0.25], ["O", "12i", 0.0185, 0.379, 0.6369]], "relaxed_in": "r²SCAN", "starting_structure": "a calculated one from the Alexandria database"}, "values": {"band_gap_eV": 0.59, "gap_type": "direct", "valence_top_at": "L", "conduction_bottom_at": "L", "least_direct_gap_eV": 0.59, "band_gap_with_spin_orbit_eV": null, "sizes_of_the_largest_moments_within_atomic_spheres_μB": {"Ag": 0.68, "O": 0.13}}, "ground_state": {"method": "r²SCAN", "program": "dft", "energy_above_hull_meV_per_atom": 60, "band_gap_eV": 0.0, "band_gap_with_spin_orbit_eV": 0.0, "magnetic_order": "antiferromagnetic"}, "notes_on_the_results": {"notes": ["The structure was relaxed as a metal's, since r²SCAN leaves it no gap."]}, "run_times": {"this_property": ["HSE06 single point with band energies, 2 runs (18 atoms, 75 k-points, spin-polarised): 76 s (bands at 6 k-points) and 87 s (bands at 9 k-points) on 16 vCPUs (AMD EPYC).", "PBEsol+U single point, 6 runs (18 atoms, 18 k-points, spin-polarised): 8 to 15 s each on 4 vCPUs (AMD EPYC), summing to 73 s.", "PBEsol+U search for the lowest filling of the orbitals (18 atoms, 18 k-points, spin-polarised, light settings): 8 s on 4 vCPUs (AMD EPYC).", "HSE06 single point with band energies (18 atoms, 75 k-points, bands at 10 k-points, spin-polarised): 7.7 min on 16 vCPUs (AMD EPYC).", "Together these used 2.9 vCPU-hours."]}}